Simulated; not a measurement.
{"formula": "Sr3Pd2Ge3", "space_group": "Cmcm", "property": "orbital make-up of the electronic states", "method": {"name": "r²SCAN, with Löwdin's projections of the states", "program": "our DFT code", "known_error": "In our tests on 61 crystals, our DFT code and VASP agreed within 0.05 eV on a centre and 1 point on a share nine times in ten, but another choice of orbitals often changes a share by 10 to 60% of itself, and typically moves a centre by 0.1 eV, or by 0.3 for an early metal's d and 0.7 for a metal's p."}, "notes": ["Our DFT code projects the states on free atoms' orbitals, made orthogonal by Löwdin's method, and our own script averages over energy, so counts and shares are approximate.", "A shell's centre is the mean energy of the middle 80% of its filled states, over all its element's atoms, and its marks are the means around their 10% and 90% points. Its count includes its share of the bonds, so a formally empty shell has one too.", "Energies are from the Fermi level, and states are counted down to −12 eV, or −17 for Ge 4s and Ge 4p. A shell may have gaps between its marks, so its centre is a mean and needn't be a level. Weight in a distant band can pull a mark far out, and the centre too.", "Densities of states are of both spins, and are converged to about 5%, except beside narrow peaks and in dips. Those at the Fermi level are averaged over about 0.1 eV, so beside a steep edge they take in its tail.", "The rest of the states lies in shells that aren't named, such as most elements' outer s, or in no orbital, as between the atoms. Most metals' empty p shells aren't projected on, so their neighbours' counts and shares take in part of that weight.", "The empty d shell of Sr is projected on for the shares, and not for the counts.", "The d shell of Sr is wide enough to take in part of the neighbours' states, so its weight at the Fermi level can be too high."], "values": {"filled_shells": {"Pd 4d": {"electrons_per_atom": 9.4, "centre_eV": -3.23, "lower_mark_eV": -4.2, "upper_mark_eV": -1.9}, "Ge 4s": {"electrons_per_atom": 1.7, "centre_eV": -8.16, "lower_mark_eV": -9.3, "upper_mark_eV": -3.9}, "Ge 4p": {"electrons_per_atom": 3.4, "centre_eV": -1.97, "lower_mark_eV": -4.2, "upper_mark_eV": -0.3}}, "states_at_the_fermi_level_per_eV_per_atom": 0.7, "mean_states_per_eV_per_atom_in_ranges_from_the_fermi_level": {"−1.5 to 0 eV": 0.61, "−0.3 to 0 eV": 0.72, "0 to 0.3 eV": 0.58, "0 to 1.5 eV": 0.41}, "shares_at_the_fermi_level_percent": {"Ge 4p": 48, "Sr 4d": 28, "Pd 4d": 14, "Ge 4s": 2, "the rest": 7}, "states_at_the_fermi_level_per_eV_per_atom_of_its_element": {"Sr 4d": 0.53, "Pd 4d": 0.4, "Ge 4s": 0.04, "Ge 4p": 0.9}}, "structure": {"cell": {"a": 4.476, "b": 11.366, "c": 15.296}, "sites": [["Sr", "4c", 0, 0.1358, 0.25], ["Sr", "8f", 0, 0.4228, 0.1087], ["Pd", "8f", 0, 0.2868, 0.5982], ["Ge", "4c", 0, 0.8315, 0.25], ["Ge", "8f", 0, 0.144, 0.0385]], "relaxed_in": "r²SCAN", "starting_structure": "a calculated one from the Alexandria database"}, "ground_state": {"method": "r²SCAN", "program": "our DFT code", "energy_above_hull_meV_per_atom": 101, "magnetic_order": "none"}, "notes_on_the_results": {"notes": ["Within 1.5 eV of the Fermi level the density of states, per eV and atom and averaged over about 0.1 eV, is highest (0.82) at −0.75 eV. It stays above half of that from −1.23 to +0.47 eV. Within 1.5 eV of the Fermi level it is lowest (0.31) at +0.65 eV."]}, "run_times": {"this_property": ["Our DFT code, r²SCAN single point with density of states, 2 runs (16 atoms, 243 k-points, 1,280-point k-mesh for the density of states): 96 s to 1.8 min each on 16 vCPUs (Intel Xeon).", "Of these, the runs added for the analysis of the shells (methods run: r²SCAN) used 26 vCPU-minutes.", "Of these, the runs added for the analysis of the Fermi level (methods run: r²SCAN) used 29 vCPU-minutes.", "A calculation may also rest on runs that weren't added for it."]}}